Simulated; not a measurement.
{"formula": "MgVRh2", "space_group": "P4/mmm", "property": "plasma frequency and Fermi velocity", "method": {"name": "r²SCAN", "program": "Our DFT code and BoltzTraP2 26.3.1", "known_error": "In our tests on 28 metals, its plasma frequencies missed the measured ones by 13% in the median and were mostly too high, most of all in the magnets Fe and FeSn, at 1.7 and 2.6 times the measured."}, "notes": ["BoltzTraP2 interpolated the bands from 2772 irreducible k-points. The sums over the Fermi surface are at 300 K, without spin–orbit coupling, averaged over magnetic domains. The plasma frequency is Drude's, unscreened. All electrons are taken to have one mean free path λ, which isn't calculated. Correlations that make electrons heavier are left out.", "These are the figures of the magnetic order that is given, and can change much with that order.", "The remaining notes are on the crystal's structure and ground state.", "r²SCAN can give a metal moments that are too large, or that the real one lacks, and can choose the wrong order."], "caution": "The crystal's structure or ground state is in some doubt; see the notes after the results.", "structure": {"cell": {"a": 2.99, "c": 6.337}, "sites": [["Mg", "1a", 0, 0, 0], ["V", "1b", 0, 0, 0.5], ["Rh", "2h", 0.5, 0.5, 0.2646]], "relaxed_in": "r²SCAN", "starting_structure": "a calculated one from the Alexandria database"}, "values": {"plasma_frequency_eV": 2.61, "rms_fermi_velocity_1e5_m_per_s": 2.5, "resistivity_times_mean_free_path_1e-16_ohm_m2": 19.8, "lowest_plasma_frequency_eV": 2.52, "highest_plasma_frequency_eV": 2.78, "resistivity_times_mean_free_path_along_best_axis_1e-16_ohm_m2": 18.1, "resistivity_times_mean_free_path_along_worst_axis_1e-16_ohm_m2": 20.8}, "ground_state": {"method": "r²SCAN", "program": "our DFT code", "energy_above_hull_meV_per_atom": 12, "magnetic_order": "antiferromagnetic"}, "repeats": [{"of": "a sum over the Fermi surface", "report": ["Fermi surface at 300 K, on the structure that our DFT code relaxed, by BoltzTraP2 on VASP's bands in r²SCAN without spin–orbit coupling, averaged over magnetic domains.", "The plasma frequency is 2.52 eV in the ab plane and 2.76 along c, with a root mean square of 2.61. The root-mean-square velocity is 2.50 × 10⁵ m/s. On its own k-mesh and at 300 K, this sum has 0.59 states per eV and atom at the Fermi level.", "With one mean free path for all electrons, the resistivity times that path is 20.8 × 10⁻¹⁶ Ω m² in the ab plane and 18.2 along c, with a harmonic mean of 19.8.", "Each run chooses its own uniform k-mesh, which here has 18,920 points, so part of any difference from another run may be the mesh's.", "A check of the slopes at some points suggests that the interpolation makes the plasma frequency about 3% too low."], "run_times": {"this_calculation": ["BoltzTraP2, band interpolation and Boltzmann transport, 5 runs (16 atoms): from 6 s (24 bands, 72 irreducible k-points) to 78 s (28 bands, 2,772 irreducible k-points) on 4 vCPUs (AMD EPYC), summing to 1.9 min."]}}], "notes_on_the_results": {"notes": ["The plasma frequency is 2.52 eV in the ab plane and 2.78 along c, with a root mean square of 2.61. On their own k-mesh, these sums have 0.59 states per eV and atom at the Fermi level.", "The resistivity times λ is 20.8 × 10⁻¹⁶ Ω m² in the ab plane and 18.1 along c, with a harmonic mean of 19.8.", "The remaining notes are on the crystal's structure and ground state.", "In its magnetic order, a distortion strains the crystal by up to 0.3% and shifts atoms by up to 0.10 Å, which is averaged out in the structure that is given."]}, "run_times": {"this_property": ["Our DFT code, r²SCAN single point with band energies, 19 runs (16 atoms, 1,024 k-points, spin-polarised): from 59 s (bands at 72 k-points) to 3.1 min (bands at 346 k-points) on 16 vCPUs (AMD EPYC), summing to 28 min.", "BoltzTraP2, band interpolation and Boltzmann transport, 5 runs (16 atoms): from 6 s (24 bands, 72 irreducible k-points) to 64 s (28 bands, 2,772 irreducible k-points) on 4 vCPUs (AMD EPYC), summing to 1.7 min.", "Together these used 7.5 vCPU-hours."]}}